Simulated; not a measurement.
{"material": "amorphous Si₇₉Ca₁₅Al₆ oxynitride with 23% N", "family": "silicate glasses and oxynitrides", "design": {"base": "Si", "second": "Ca", "second_percent": 15, "third": "Al", "third_percent": 6, "fourth": null, "fourth_percent": 0, "nitrogen": 23}, "nominal_atomic_percent": {"Al": 2.28, "Ca": 5.7, "N": 14.26, "O": 47.75, "Si": 30.01}, "method": "One cell of this glass, which learned potentials quenched from the melt and DFT then relaxed. One cell's values scatter about the glass's. Springs kept the hot anions from pairing. So fast a quench leaves more disorder than a real glass has, and the composition may really crystallise or unmix. VASP then calculated the cells in r²SCAN+rVV10 at one k-point, without spin. A cell counts as relaxed if no force is over 0.15 eV/Å. A learned potential proposes how the ions follow a strain or a field, and directions in which it slides are pinned. That can leave one cell's modulus a fifth too high. The moduli are Voigt's averages, an upper bound. Neighbours are counted within 1.32 times the cation's usual distance to its three nearest anions, and their means are over the cations. The mean bond length averages each kind of bond's median. The formation energy is from the elements' crystals and molecules, whose runs had their own cutoff and k-meshes, with no correction. The electrons' responses are plain r²SCAN's. The spectrum is of independent electrons on a finer mesh, with the empty bands raised by HSE06's shift. Tauc's line is fitted where α is 30,000 to 200,000 per cm, and no gap is given where it ends well below the cells' lowest transitions. The index is at 633 nm, from ε∞ in a finite field, with that spectrum's dispersion.", "check_against_measurements": {"summary": "Against measurements on dense films and bulk glasses of oxides and oxynitrides, this method's mean error, and its root-mean-square error in a change, were: density 1% low and 5% (45 cases); Young's modulus 18% low and 21% (29 cases); index 1% high and 3% (34 cases); dielectric constant κ 3% low and 37% (76 cases); Tauc gap 13% low and 23% (31 cases, and 1 with no value). Over amorphous materials of all sorts, they were 1% high and 2% for 50 bond lengths, and 1% high and 13% for 53 coordination numbers. No formation energy or thermal conductivity was compared.", "properties": {"density": {"bar": "met", "least_change_taken_as_resolved": "12%"}, "Young's modulus": {"bar": "missed, with an error in a change of 21% (23% among films), against a bar of 11% and 64% for predicting no change", "least_change_taken_as_resolved": "26%"}, "refractive index": {"bar": "missed, with an error in a change of 4.1% among films, against a bar of 3.5% and 19% for predicting no change", "least_change_taken_as_resolved": "7%"}, "dielectric constant κ": {"bar": "missed, with an error in a change of 37% (45% among films), against a bar of 15% and 90% for predicting no change", "least_change_taken_as_resolved": "57%"}, "Tauc gap": {"bar": "missed, with an error in a change of 23%, against a bar of 9% and 39% for predicting no change", "least_change_taken_as_resolved": "26%"}, "mean bond length": {"bar": "missed, with an error in a change of 2.7% among films, against a bar of 2% and 22% for predicting no change", "least_change_taken_as_resolved": "4%"}, "mean coordination number": {"bar": "missed, with an error in a change of 13% (15% among films), against a bar of 10% and 69% for predicting no change", "least_change_taken_as_resolved": "17%"}}}, "atoms_in_the_cell": {"Al": 2, "Ca": 6, "N": 14, "O": 48, "Si": 30}, "density_g_per_cm3": 2.534, "youngs_modulus_gpa": 92.156, "mean_coordination": 4.342, "mean_bond_length_angstrom": 1.841, "formation_energy_ev_per_atom": -2.561, "static_dielectric_constant": 6.563, "refractive_index": 1.627, "tauc_gap_ev": 5.847, "bulk_modulus_gpa": 54.279, "shear_modulus_gpa": 37.861, "electronic_dielectric_constant": 2.601, "hse06_gap_between_levels_at_gamma_ev": 4.331, "failures": [], "structure_from_the_learned_potential": {"cubic_cell_side_angstrom": 11.189, "positions_angstrom": {"Al": [[1.317, 7.057, 5.478], [8.879, 3.458, 0.633]], "Ca": [[4.832, 5.382, 3.209], [1.273, 10.203, 5.839], [8.616, 1.951, 8.672], [5.412, 2.025, 1.462], [5.755, 9.14, 3.367], [0.227, 3.345, 5.989]], "N": [[9.851, 1.089, 3.952], [1.781, 11.078, 8.026], [6.461, 9.557, 5.785], [6.884, 7.453, 1.824], [1.188, 2.34, 4.064], [1.451, 6.737, 3.6], [7.026, 1.315, 3.51], [1.585, 5.112, 1.002], [4.149, 2.276, 3.773], [10.924, 0.889, 6.36], [2.864, 3.656, 10.024], [8.896, 3.188, 2.424], [0.171, 1.317, 1.656], [10.15, 8.752, 8.989]], "O": [[6.604, 10.724, 8.387], [4.259, 7.527, 3.291], [2.689, 2.622, 1.237], [1.166, 10.933, 3.6], [0.002, 4.592, 3.211], [6.287, 6.175, 10.607], [8.341, 10.629, 10.038], [10.565, 10.617, 11.138], [4.268, 5.605, 5.329], [2.616, 0.161, 1.353], [2.433, 9.009, 2.425], [0.883, 2.444, 8.172], [0.001, 6.73, 10.592], [4.456, 4.432, 1.031], [5.998, 0.376, 10.956], [9.517, 2.06, 10.869], [9.948, 4.821, 0.588], [9.63, 3.74, 7.578], [0.321, 4.188, 9.929], [8.579, 8.077, 6.748], [9.128, 6.056, 2.787], [3.891, 1.883, 8.223], [5.575, 0.877, 5.756], [3.866, 4.552, 7.726], [7.164, 3.701, 0.294], [9.208, 10.128, 5.466], [7.975, 8.173, 4.122], [10.32, 0.361, 8.772], [2.675, 4.434, 3.263], [8.14, 1.269, 6.117], [7.777, 5.449, 6.724], [3.041, 0.739, 5.884], [9.172, 4.392, 4.796], [4.308, 10.472, 7.461], [2.409, 8.439, 5.104], [0.04, 7.906, 6.457], [5.52, 3.69, 9.488], [7.004, 5.732, 4.125], [8.746, 0.579, 1.597], [1.782, 5.738, 6.485], [6.764, 3.366, 5.419], [6.452, 8.887, 10.597], [9.662, 6.438, 8.382], [3.914, 10.778, 3.699], [2.634, 3.511, 5.737], [7.912, 4.61, 9.257], [1.245, 1.603, 10.521], [8.577, 7.376, 10.808]], "Si": [[4.164, 0.932, 4.716], [8.755, 4.999, 7.937], [10.054, 0.828, 0.668], [8.57, 1.567, 2.906], [9.991, 7.925, 7.463], [6.893, 1.759, 5.098], [1.677, 1.419, 0.888], [7.632, 4.729, 5.274], [0.191, 5.207, 11.189], [2.518, 10.554, 2.755], [2.728, 7.865, 3.565], [6.704, 10.454, 10.087], [5.838, 10.501, 6.969], [6.992, 7.495, 0.148], [7.778, 6.877, 3.101], [2.986, 4.096, 0.536], [4.058, 3.419, 8.83], [9.874, 7.32, 9.917], [9.875, 10.291, 9.706], [1.342, 2.981, 9.638], [9.59, 4.527, 3.181], [0.447, 0.844, 7.862], [9.546, 0.542, 5.523], [1.385, 5.292, 2.745], [6.594, 4.619, 10.28], [2.67, 3.028, 4.144], [0.278, 1.204, 3.379], [3.232, 0.521, 7.543], [8.006, 9.015, 5.541], [3.228, 4.947, 6.282]]}}, "structure_relaxed_by_dft": {"cubic_cell_side_angstrom": 11.124, "positions_angstrom": {"Al": [[1.342, 7.021, 5.464], [8.82, 3.457, 0.632]], "Ca": [[4.836, 5.36, 3.174], [1.221, 10.125, 5.813], [8.443, 1.903, 8.636], [5.37, 2.034, 1.427], [5.762, 9.106, 3.329], [0.222, 3.343, 5.937]], "N": [[9.784, 1.065, 3.923], [1.738, 10.995, 7.999], [6.416, 9.503, 5.747], [6.838, 7.413, 1.801], [1.211, 2.303, 4.043], [1.463, 6.686, 3.601], [6.965, 1.262, 3.501], [1.582, 5.082, 1.001], [4.16, 2.252, 3.767], [10.883, 0.909, 6.299], [2.855, 3.664, 9.946], [8.822, 3.171, 2.425], [0.173, 1.334, 1.635], [10.081, 8.708, 8.919]], "O": [[6.582, 10.78, 8.325], [4.267, 7.5, 3.259], [2.716, 2.596, 1.208], [1.143, 10.841, 3.564], [0.014, 4.54, 3.237], [6.204, 6.149, 10.518], [8.278, 10.56, 9.998], [10.52, 10.566, 11.055], [4.278, 5.583, 5.283], [2.592, 0.141, 1.309], [2.404, 8.924, 2.372], [0.899, 2.459, 8.089], [0.01, 6.738, 10.555], [4.465, 4.416, 1.001], [5.939, 0.399, 10.905], [9.445, 2.069, 10.792], [9.895, 4.812, 0.602], [9.545, 3.667, 7.545], [0.311, 4.21, 9.843], [8.509, 7.971, 6.696], [9.106, 6.034, 2.788], [3.874, 1.842, 8.178], [5.534, 0.86, 5.762], [3.931, 4.516, 7.671], [7.095, 3.689, 0.354], [9.175, 10.057, 5.494], [7.949, 8.155, 4.077], [10.215, 0.391, 8.693], [2.692, 4.396, 3.228], [8.083, 1.265, 6.097], [7.698, 5.403, 6.733], [3.015, 0.672, 5.852], [9.114, 4.365, 4.801], [4.288, 10.374, 7.453], [2.421, 8.409, 5.074], [0.038, 7.847, 6.399], [5.524, 3.595, 9.445], [6.973, 5.717, 4.107], [8.682, 0.57, 1.57], [1.81, 5.717, 6.488], [6.686, 3.35, 5.393], [6.371, 8.843, 10.498], [9.62, 6.377, 8.342], [3.893, 10.692, 3.649], [2.638, 3.492, 5.713], [7.883, 4.576, 9.268], [1.228, 1.619, 10.432], [8.501, 7.331, 10.731]], "Si": [[4.129, 0.894, 4.687], [8.7, 4.944, 7.926], [9.992, 0.837, 0.649], [8.499, 1.546, 2.888], [9.926, 7.865, 7.409], [6.838, 1.746, 5.076], [1.673, 1.416, 0.857], [7.569, 4.71, 5.269], [0.195, 5.207, 11.123], [2.492, 10.466, 2.708], [2.731, 7.818, 3.539], [6.641, 10.414, 10.02], [5.801, 10.475, 6.915], [6.919, 7.461, 0.124], [7.749, 6.852, 3.072], [2.983, 4.087, 0.521], [4.055, 3.374, 8.775], [9.812, 7.292, 9.864], [9.812, 10.246, 9.634], [1.331, 3.002, 9.556], [9.533, 4.495, 3.182], [0.436, 0.862, 7.814], [9.492, 0.543, 5.502], [1.385, 5.249, 2.742], [6.531, 4.585, 10.257], [2.685, 3.003, 4.124], [0.276, 1.187, 3.355], [3.199, 0.475, 7.522], [7.957, 8.957, 5.517], [3.248, 4.922, 6.256]]}}, "run_times": ["melt and quench on the learned potential PET-MAD-S 1.6 (with VASP's single points, to correct its pressure), 6 runs (100 to 103 atoms): 5,141 to 6,643 s each on 4 vCPUs (AMD EPYC, Intel Xeon).", "r²SCAN+rVV10 relaxation in VASP, 6 runs (100 to 103 atoms): 219 to 1,248 s each on 16 vCPUs (AMD EPYC, Intel Xeon).", "r²SCAN response to a field in VASP, 4 runs (100 atoms): 881 to 1,509 s each on 16 vCPUs (AMD EPYC, Intel Xeon).", "r²SCAN+rVV10 force constants in VASP, 4 runs (100 atoms): 496 to 517 s each on 16 vCPUs (AMD EPYC, Intel Xeon).", "r²SCAN+rVV10 elastic constants in VASP, 6 runs (100 to 103 atoms): 678 to 1,760 s each on 16 vCPUs (AMD EPYC, Intel Xeon).", "HSE06 levels in VASP, 4 runs (100 atoms): 138 to 227 s each on 16 vCPUs (AMD EPYC, Intel Xeon).", "r²SCAN optical spectrum in VASP, 4 runs (100 atoms): 546 to 770 s each on 16 vCPUs (AMD EPYC).", "r²SCAN response to a field in VASP (again, by damped steps, as the Born charges had missed their sum rule), 2 runs (100 atoms): 1,674 to 3,768 s each on 16 vCPUs (AMD EPYC)."]}